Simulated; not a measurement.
{"formula": "AuInGeS3", "space_group": "Cmcm", "property": "effective masses", "method": {"name": "r²SCAN without spin–orbit coupling or phonons, as the bare bands' conductivity masses, averaged over each edge's carriers at 300 K", "program": "The DFT code and BoltzTraP2 26.3.1", "known_error": "In our tests against HSE06 with spin–orbit coupling, r²SCAN's mean masses were 8% off for the electrons of 12 semiconductors and 13% off for the holes of nine, which were mostly too light."}, "notes": ["A carrier's mass is the harmonic mean over directions.", "The distance to the next band is the least at one k-point, among the states within 0.1 eV of the edge.", "Spin–orbit coupling on its heavy atoms can change the masses markedly.", "Coordinates of k are in the reciprocal axes of the conventional cell."], "structure": {"cell": {"a": 3.762, "b": 13.667, "c": 10.082}, "sites": [["Au", "4c", 0, 0.3369, 0.25], ["In", "4a", 0, 0, 0], ["Ge", "4c", 0, 0.6808, 0.25], ["S", "4c", 0, 0.0597, 0.25], ["S", "8f", 0, 0.3684, 0.0223]], "relaxed_in": "r²SCAN", "starting_structure": "a calculated one from the Open Quantum Materials Database"}, "values": {"electron_mass_mₑ": 0.31, "electron_masses_by_direction_mₑ": {"along a": 0.21, "along b": 0.32, "along c": 0.56}, "electron_density_of_states_mass_mₑ": 0.33, "effective_density_of_conduction_states_at_300_K_per_cm3": 4.8e+18, "conduction_bottom_at": "Γ", "distance_to_the_next_conduction_band_eV": 0.08, "hole_mass_mₑ": 0.52, "hole_masses_by_direction_mₑ": {"along b": 0.27, "along a": 0.87, "along c": 1.1}, "hole_density_of_states_mass_mₑ": 0.98, "effective_density_of_valence_states_at_300_K_per_cm3": 2.4e+19, "valence_top_at": "near k = (0, 0, 0.25)", "distance_to_the_next_valence_band_eV": 0.26}, "ground_state": {"method": "r²SCAN", "program": "dft", "energy_above_hull_meV_per_atom": 81, "magnetic_order": "none"}, "notes_on_the_results": {"notes": ["The remaining notes are on the crystal's structure and ground state.", "At its size, the gap in r²SCAN is typically 20 to 40% too narrow, by our tests, and can be under half the real one."]}, "run_times": {"this_property": ["r²SCAN single point with band energies (12 atoms, 96 k-points, bands at 48 k-points): 24 s on 4 vCPUs (AMD EPYC).", "r²SCAN single point with band energies, 5 runs (12 atoms, 96 k-points): from 17 s (bands at 196 k-points) to 22 s (bands at 320 k-points) on 16 vCPUs (AMD EPYC), summing to 93 s.", "BoltzTraP2, band interpolation and Boltzmann transport (12 atoms, 4 bands, 718 irreducible k-points): 21 s on 4 vCPUs (AMD EPYC).", "Together these used 28 vCPU-minutes."]}}